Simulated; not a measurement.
{"material": "amorphous In₆₀Al₄₀ oxide", "family": "amorphous oxide semiconductors", "design": {"base": "In", "second": "Al", "second_percent": 40, "third": null, "third_percent": 0, "fourth": null, "fourth_percent": 0}, "nominal_atomic_percent": {"Al": 16.0, "In": 24.0, "O": 60.0}, "method": "One cell of this glass, which learned potentials quenched from the melt and DFT then relaxed. One cell's values scatter about the glass's. Springs kept the hot anions from pairing. So fast a quench leaves more disorder than a real glass has, and the composition may really crystallise or unmix. VASP then calculated the cells in r²SCAN+rVV10 at one k-point, without spin. A cell counts as relaxed if no force is over 0.15 eV/Å. A learned potential proposes how the ions follow a strain or a field, and directions in which it slides are pinned. That can leave one cell's modulus a fifth too high. The moduli are Voigt's averages, an upper bound. Neighbours are counted within 1.32 times the cation's usual distance to its three nearest anions, and their means are over the cations. The mean bond length averages each kind of bond's median. The formation energy is from the elements' crystals and molecules, whose runs had their own cutoff and k-meshes, with no correction. The electrons' responses are plain r²SCAN's. The spectrum is of independent electrons on a finer mesh, with the empty bands raised by HSE06's shift. Tauc's line is fitted where α is 30,000 to 200,000 per cm, and no gap is given where it ends well below the cells' lowest transitions. The index is at 633 nm, from ε∞ in a finite field, with that spectrum's dispersion.", "check_against_measurements": {"summary": "Against measurements on dense films and bulk glasses of oxides and oxynitrides, this method's mean error, and its root-mean-square error in a change, were: density 1% low and 5% (45 cases); Young's modulus 18% low and 21% (29 cases); index 1% high and 3% (34 cases); dielectric constant κ 3% low and 37% (76 cases); Tauc gap 13% low and 23% (31 cases, and 1 with no value). Over amorphous materials of all sorts, they were 1% high and 2% for 50 bond lengths, and 1% high and 13% for 53 coordination numbers. No formation energy or thermal conductivity was compared.", "properties": {"density": {"bar": "met", "least_change_taken_as_resolved": "12%"}, "Young's modulus": {"bar": "missed, with an error in a change of 21% (23% among films), against a bar of 11% and 64% for predicting no change", "least_change_taken_as_resolved": "26%"}, "refractive index": {"bar": "missed, with an error in a change of 4.1% among films, against a bar of 3.5% and 19% for predicting no change", "least_change_taken_as_resolved": "7%"}, "dielectric constant κ": {"bar": "missed, with an error in a change of 37% (45% among films), against a bar of 15% and 90% for predicting no change", "least_change_taken_as_resolved": "57%"}, "mean bond length": {"bar": "missed, with an error in a change of 2.7% among films, against a bar of 2% and 22% for predicting no change", "least_change_taken_as_resolved": "4%"}, "mean coordination number": {"bar": "missed, with an error in a change of 13% (15% among films), against a bar of 10% and 69% for predicting no change", "least_change_taken_as_resolved": "17%"}}}, "atoms_in_the_cell": {"Al": 16, "In": 24, "O": 60}, "density_g_per_cm3": 5.607, "youngs_modulus_gpa": 135.719, "mean_coordination": 5.225, "mean_bond_length_angstrom": 2.037, "formation_energy_ev_per_atom": -2.357, "static_dielectric_constant": 12.759, "refractive_index": 1.945, "bulk_modulus_gpa": 128.412, "shear_modulus_gpa": 51.259, "electronic_dielectric_constant": 3.635, "hse06_gap_between_levels_at_gamma_ev": 2.711, "failures": [], "structure_from_the_learned_potential": {"cubic_cell_side_angstrom": 10.711, "positions_angstrom": {"Al": [[10.175, 1.044, 6.122], [1.785, 2.584, 6.148], [3.388, 2.181, 3.828], [6.689, 7.915, 8.884], [2.108, 0.04, 7.961], [3.529, 4.586, 1.876], [10.055, 9.26, 8.067], [5.332, 1.888, 5.982], [0.536, 6.803, 6.535], [10.363, 8.835, 0.327], [1.302, 4.774, 8.625], [10.485, 1.038, 0.98], [2.715, 1.963, 10.452], [4.028, 4.866, 9.916], [10.356, 6.247, 3.907], [2.941, 5.235, 4.899]], "In": [[6.731, 2.806, 9.044], [10.186, 9.265, 3.394], [2.486, 10.474, 2.089], [10.063, 2.467, 9.391], [0.444, 5.746, 1.017], [0.579, 3.18, 3.258], [6.471, 4.339, 3.956], [8.988, 5.545, 9.158], [5.816, 9.604, 3.886], [5.785, 5.176, 7.027], [5.406, 1.519, 1.639], [2.521, 7.575, 3.432], [7.674, 10.144, 0.099], [8.074, 1.39, 3.513], [4.032, 7.776, 6.699], [2.877, 10.352, 5.226], [8.224, 7.32, 5.918], [9.135, 3.934, 6.187], [7.263, 10.526, 6.79], [4.779, 10.671, 9.129], [4.807, 7.802, 0.863], [8.44, 4.037, 1.519], [7.797, 7.258, 1.944], [2.226, 7.86, 9.266]], "O": [[9.278, 10.584, 7.205], [9.99, 4.828, 2.887], [3.038, 1.182, 8.895], [5.248, 4.241, 8.854], [8.326, 3.547, 10.181], [3.124, 8.559, 1.758], [9.518, 0.233, 4.554], [5.942, 1.431, 7.586], [9.781, 2.122, 2.173], [9.61, 2.291, 7.421], [3.903, 5.749, 6.214], [6.899, 0.019, 2.237], [0.133, 2.611, 5.292], [9.022, 7.548, 3.878], [7.748, 4.323, 7.749], [4.323, 5.766, 0.705], [3.606, 5.729, 3.343], [1.505, 9.495, 3.936], [2.423, 3.573, 4.727], [9.025, 8.944, 1.538], [3.971, 8.826, 9.846], [1.75, 4.429, 1.922], [8.126, 3.145, 4.63], [5.363, 7.076, 8.104], [7.043, 5.38, 2.286], [6.742, 8.05, 10.674], [3.985, 8.614, 4.773], [1.722, 3.435, 7.636], [3.556, 1.628, 5.635], [5.967, 8.034, 2.588], [5.4, 3.542, 5.564], [1.268, 0.763, 6.547], [1.889, 1.549, 3.107], [0.967, 9.703, 8.729], [9.304, 9.028, 9.648], [0.981, 1.812, 10.676], [0.187, 4.357, 9.962], [6.891, 5.836, 5.404], [4.333, 3.177, 2.718], [2.648, 5.711, 9.247], [2.002, 7.605, 7.218], [3.54, 9.922, 7.241], [8.037, 7.105, 8.125], [0.537, 7.226, 2.664], [9.832, 5.785, 5.571], [6.954, 2.745, 2.311], [4.186, 0.434, 3.419], [6.187, 1.101, 10.339], [6.822, 8.869, 5.655], [10.134, 8.188, 6.643], [6.388, 0.778, 5.048], [3.644, 0.793, 0.697], [0.075, 5.797, 7.92], [3.481, 3.472, 0.121], [6.622, 9.677, 8.624], [0.755, 7.53, 10.648], [9.199, 0.871, 10.525], [1.415, 6.281, 4.946], [0.47, 10.163, 1.337], [9.063, 6.023, 0.532]]}}, "structure_relaxed_by_dft": {"cubic_cell_side_angstrom": 10.709, "positions_angstrom": {"Al": [[10.171, 1.051, 6.121], [1.791, 2.58, 6.144], [3.388, 2.183, 3.825], [6.688, 7.912, 8.878], [2.109, 0.043, 7.961], [3.533, 4.583, 1.876], [10.059, 9.258, 8.066], [5.317, 1.888, 5.989], [0.54, 6.795, 6.534], [10.364, 8.828, 0.328], [1.307, 4.766, 8.63], [10.484, 1.037, 0.982], [2.714, 1.961, 10.451], [4.032, 4.861, 9.922], [10.348, 6.247, 3.9], [2.944, 5.232, 4.899]], "In": [[6.736, 2.803, 9.045], [10.178, 9.273, 3.398], [2.487, 10.469, 2.085], [10.049, 2.467, 9.391], [0.449, 5.742, 1.012], [0.575, 3.184, 3.262], [6.448, 4.342, 3.95], [8.983, 5.548, 9.158], [5.807, 9.604, 3.887], [5.788, 5.171, 7.028], [5.409, 1.522, 1.628], [2.517, 7.573, 3.431], [7.675, 10.141, 0.097], [8.065, 1.395, 3.507], [4.039, 7.777, 6.69], [2.871, 10.349, 5.219], [8.218, 7.322, 5.909], [9.125, 3.943, 6.18], [7.269, 10.532, 6.786], [4.787, 10.672, 9.114], [4.81, 7.804, 0.863], [8.432, 4.039, 1.519], [7.796, 7.262, 1.941], [2.237, 7.86, 9.267]], "O": [[9.282, 10.587, 7.209], [9.99, 4.826, 2.88], [3.039, 1.183, 8.895], [5.25, 4.236, 8.862], [8.322, 3.546, 10.188], [3.123, 8.554, 1.757], [9.505, 0.238, 4.562], [5.928, 1.431, 7.592], [9.777, 2.119, 2.175], [9.607, 2.298, 7.417], [3.909, 5.749, 6.21], [6.896, 0.019, 2.234], [0.134, 2.611, 5.29], [9.022, 7.554, 3.879], [7.743, 4.318, 7.754], [4.338, 5.758, 0.71], [3.609, 5.724, 3.342], [1.494, 9.494, 3.94], [2.417, 3.573, 4.72], [9.028, 8.949, 1.542], [3.976, 8.838, 9.851], [1.754, 4.429, 1.924], [8.108, 3.144, 4.63], [5.357, 7.066, 8.106], [7.046, 5.386, 2.294], [6.745, 8.05, 10.667], [3.982, 8.611, 4.764], [1.742, 3.439, 7.631], [3.541, 1.633, 5.635], [5.969, 8.043, 2.585], [5.389, 3.542, 5.564], [1.264, 0.763, 6.549], [1.886, 1.551, 3.104], [0.973, 9.698, 8.726], [9.307, 9.021, 9.644], [0.981, 1.806, 10.673], [0.192, 4.347, 9.965], [6.898, 5.824, 5.401], [4.338, 3.181, 2.724], [2.644, 5.706, 9.265], [2.01, 7.59, 7.22], [3.54, 9.924, 7.235], [8.032, 7.098, 8.113], [0.537, 7.221, 2.662], [9.836, 5.789, 5.568], [6.946, 2.749, 2.299], [4.179, 0.44, 3.423], [6.189, 1.101, 10.335], [6.81, 8.869, 5.657], [10.14, 8.187, 6.641], [6.378, 0.781, 5.052], [3.646, 0.794, 0.698], [0.077, 5.786, 7.92], [3.488, 3.465, 0.132], [6.627, 9.672, 8.612], [0.761, 7.527, 10.646], [9.195, 0.869, 10.525], [1.419, 6.278, 4.946], [0.471, 10.158, 1.332], [9.066, 6.032, 0.528]]}}, "run_times": ["melt and quench on the learned potential PET-MAD-S 1.6, 6 runs (100 atoms): 2,269 to 4,224 s each on 16 vCPUs (AMD EPYC, Intel Xeon).", "r²SCAN+rVV10 relaxation in VASP, 6 runs (100 atoms): 556 to 1,866 s each on 16 vCPUs (AMD EPYC, Intel Xeon).", "r²SCAN response to a field in VASP, 4 runs (100 atoms): 1,176 to 2,407 s each on 16 vCPUs (AMD EPYC, Intel Xeon).", "r²SCAN+rVV10 force constants in VASP, 4 runs (100 atoms): 546 to 1,045 s each on 16 vCPUs (AMD EPYC, Intel Xeon).", "r²SCAN+rVV10 elastic constants in VASP, 6 runs (100 atoms): 1,019 to 1,671 s each on 16 vCPUs (AMD EPYC).", "HSE06 levels in VASP, 4 runs (100 atoms): 154 to 188 s each on 16 vCPUs (AMD EPYC, Intel Xeon).", "r²SCAN optical spectrum in VASP, 4 runs (100 atoms): 939 to 2,953 s each on 16 vCPUs (AMD EPYC, Intel Xeon)."]}